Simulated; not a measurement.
{"formula": "SrCoGe2", "space_group": "Cmcm", "property": "relaxed structure and formation energy", "method": {"name": "r²SCAN", "program": "dft", "known_error": "On magnetic metals in our tests, it missed measured formation enthalpies by 0.08 eV per atom and volumes by 2% on average. Its competing phases and elements may have used any of our builds. Put on one zero, their energies agreed within 0.13 meV per atom in nine of ten, but about one magnetic run in fifty ended in another state."}, "notes": ["A learned potential took the relaxation's first steps, and DFT finished it. No distortion of lower symmetry was looked for, except any that an order of spins or orbitals brings, so the crystal may be unstable against one.", "The hull is built from a list of measured and predicted phases of these elements, in the same method. Most of those were relaxed by a learned potential and then loosely by DFT, which in a few left the potential's cell as it was.", "In our tests the cohesive energies of 22 transition metals missed by 0.4 eV per atom on average, and a compound carries its elements' errors in proportion.", "The states at the Fermi level are averaged over about 0.1 eV.", "A label such as Ge1 counts that element's sites, in the structure's order.", "The formation energy is relative to fcc Sr (ferromagnetic in r²SCAN, unlike the real metal; the moments lower that metal by about 8 meV per Sr atom), ferromagnetic fcc Co (lower in r²SCAN than its usual form) and diamond Ge.", "Our list of phases has no other structure of this formula, so none was compared.", "r²SCAN puts the magnetic metals Cr, Fe and Co too low in energy beside many of their compounds, so one that has been made can seem unstable, most of all where that element is among its competing phases. In our tests, the formation energies of CoSb, Co₂P, Zr₂Co, HfCo₂, FeGe, FeSi and Cr₃Si lay about 0.1 to 0.2 eV per atom above measured ones, but those of Pt's alloys with Cr or Fe (CrPt₃, FePt, FePt₃ and Fe₃Pt) lay about as far below."], "caution": "Some of these results are doubtful; see the notes after them.", "values": {"formation_energy_eV_per_atom": -0.38, "energy_above_hull_meV_per_atom": 61, "cohesive_energy_eV_per_atom": 3.95, "band_gap_eV": 0.0, "states_at_fermi_level_per_eV_per_atom": 0.51, "unenhanced_sommerfeld_coefficient_mJ_per_K2_per_mol_of_atoms": 1.21, "density_g_per_cm3": 6.15, "volume_Å3_per_atom": 19.71, "magnetic_order": "antiferromagnetic", "kind_of_order_is_decided_in_this_method": true, "net_moment_μB_per_formula_unit": 0.0, "dimensions_of_bonding": 3, "is_polar": false, "nearest_neighbours_Å": {"Co–Ge": 2.33, "Sr–Ge": 3.21}, "neighbours": {"Sr": "10 Ge at 3.21 to 3.40 Å and 4 Co at 3.33 Å", "Co": "5 Ge (1 at 2.33, 2 at 2.37 and 2 at 2.49 Å) and 4 Sr at 3.33 Å", "Ge1": "1 Co at 2.33 Å, 2 Ge at 2.61 Å and 6 Sr (4 at 3.22 and 2 at 3.40 Å)", "Ge2": "4 Co (2 at 2.37 and 2 at 2.49 Å), 4 Ge at 3.06 Å and 4 Sr (2 at 3.21 and 2 at 3.29 Å)"}, "shortest_distances_of_other_pairs_Å": {"Co–Co": 3.78}, "lowest_mixture_of_other_formulas": [{"formula": "SrCo2Ge2", "space_group": "I4/mmm", "share_of_atoms": 0.625, "formation_energy_eV_per_atom": -0.362, "structure_is_from": "the Materials Project"}, {"formula": "SrGe2", "space_group": "P-3m1", "share_of_atoms": 0.375, "formation_energy_eV_per_atom": -0.572, "structure_is_from": "the Materials Project"}], "energy_above_that_mixture_meV_per_atom": 61}, "structure": {"cell": {"a": 4.455, "b": 16.88, "c": 4.193}, "sites": [["Sr", "4c", 0, 0.1062, 0.25], ["Co", "4c", 0, 0.316, 0.25], ["Ge", "4c", 0, 0.454, 0.25], ["Ge", "4c", 0, 0.75, 0.25]], "relaxed_in": "r²SCAN", "before_relaxation": {"source": "a calculated one from the Alexandria database", "space_group": "Cmcm", "cell": {"a": 4.451, "b": 16.958, "c": 4.245}, "sites": [["Sr", "4c", 0, 0.1064, 0.25], ["Co", "4c", 0, 0.3154, 0.25], ["Ge", "4c", 0, 0.4537, 0.25], ["Ge", "4c", 0, 0.75, 0.25]]}}, "notes_on_the_results": {"notes": ["The relaxed crystal is itself among the listed phases, one built by analogy with a form of SrNiGe₂.", "Only some starts reach its moments, and DFT often gives such a metal moments that the real one lacks, so this one's may not be real.", "In its magnetic order, a distortion strains the crystal by up to 0.3% and shifts atoms by up to 0.04 Å, which is averaged out in the structure that is given."]}, "run_times": {"relaxation_and_ground_state": ["The learned potential PET-OMat, first guess at the structure, which DFT may not use (8 atoms): 11 s on 4 vCPUs (AMD EPYC).", "r²SCAN single point, 11 runs (8 atoms): from 8 s (224 k-points, light settings) to 36 s (224 k-points, spin-polarised, light settings) on 4 vCPUs (AMD EPYC), summing to 3.4 min.", "r²SCAN single point, 9 runs (spin-polarised): from 15 s (16 atoms, 112 k-points, light settings) to 70 s (32 atoms, 100 k-points, light settings) on 16 vCPUs (AMD EPYC), summing to 4.1 min.", "r²SCAN relaxation, 4 runs: from 10 s (8 atoms, 280 k-points, 8 steps) to 58 s (16 atoms, 140 k-points, spin-polarised, 7 steps) on 16 vCPUs (AMD EPYC), summing to 1.8 min.", "r²SCAN single point with band energies (16 atoms, 288 k-points, bands at 214 k-points, spin-polarised): 64 s on 16 vCPUs (AMD EPYC).", "Together these used 2.1 vCPU-hours."]}}